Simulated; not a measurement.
{"formula": "Ba2YCu3O7", "space_group": "Pmmm", "property": "a calculation that gave no result", "of": "the optical frequencies, with the atoms that move in each", "method": {"name": "lattice dynamics at Γ, starting from the crystal as relaxed in BEEF-vdW", "program": "VASP 6.6.1", "in_general": "The harmonic frequencies at the zone centre of the primitive cell are calculated in the ground state's own method and magnetic order, for a metal or an insulator. They leave out the longitudinal shift, anharmonicity and the rest of the zone, so they can't show that a crystal is stable. Against 15 or more crystals' measurements, r²SCAN's and HSE06's highest frequency was typically 2 or 3% off, more if soft. Our DFT code gives the force constants, or VASP the forces on displaced atoms, from which our own scripts take them. The scripts impose the crystal's symmetry and the acoustic sum rule, and find the modes."}, "notes": ["Its times may leave out other runs that it had begun."], "structure": {"cell": {"a": 3.837, "b": 3.96, "c": 11.887}, "sites": [["Ba", "2q", 0, 0, 0.3194], ["Y", "1a", 0, 0, 0], ["Cu", "1h", 0.5, 0.5, 0.5], ["Cu", "2t", 0.5, 0.5, 0.1465], ["O", "1d", 0.5, 0, 0.5], ["O", "2r", 0, 0.5, 0.1183], ["O", "2s", 0.5, 0, 0.1218], ["O", "2t", 0.5, 0.5, 0.3409]], "relaxed_in": "BEEF-vdW", "starting_structure": "a measured one from the Crystallography Open Database"}, "notes_on_the_results": {"notes": ["VASP's energy converged, but its forces still moved by over 0.0005 eV/Å between restarts, which our script counted as an unconverged SCF. That test of ours is probably too strict here."]}, "run_times": {"this_calculation": ["VASP, BEEF-vdW forces in one displaced cell for Γ phonons, 8 runs (13 atoms, 486 k-points): 6.3 to 13 min each on 16 vCPUs, summing to 72 min.", "VASP, BEEF-vdW forces in one displaced cell for Γ phonons, with its SCF unconverged (13 atoms, 486 k-points): 12 min on 16 vCPUs (Intel Xeon).", "Together these used 22 vCPU-hours."]}}